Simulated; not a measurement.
{"reaction": "Ru(CO)4(NCMe) → Ru(CO)4 + MeCN", "what": "Loss of NCMe from (acetonitrile)tetracarbonylruthenium as a neutral molecule, in the gas", "ligands": {"CO": "carbonyl", "NCMe": "acetonitrile"}, "about": "Each species is calculated as one uncharged molecule in vacuum, in its lowest form found, whatever its form in a real solid, liquid or vapour. Molecules are chosen to fill series, and some have never been made.", "series": ["Loss of L from Ru(CO)4L as a neutral molecule, in the gas"], "method": {"program": "The DFT code, in Gaussian basis sets, with all electrons and scalar relativity (X2C).", "structures": "Shapes, conformers and spins were searched with the learned potential OrbMol-v2. The lowest few of each spin were then relaxed in PBE0-D3(BJ), which also gave the harmonic vibrations. That used x2c-TZVPPall on C and H, and the energies' basis on other atoms.", "energies": "Single points on those structures, each with a search for lower electronic states, in x2c-TZVPPall (quadruple zeta from K on) with added diffuse functions, and with no counterpoise correction. Open shells are unrestricted, and so is a singlet where that lowers it. Each species has the spin that is lowest in ωB97M-V, which is the main method. ωB97M(2) is a double hybrid. Its second-order term can fail badly for a partly filled d shell, above all in the first row.", "CCSD(T)": "On restricted Hartree–Fock orbitals, in x2c-TZVPPall, plus MP2's change on going to x2c-QZVPPall with added diffuse functions. Hf to Hg instead have cc-pwCVTZ-PP and cc-pwCVQZ-PP, with core potentials. The valence is correlated, with any shells just under it, and the rest is frozen. It isn't extrapolated to a complete basis.", "thermal_terms": "An ideal gas at 1 bar, of rigid rotors with PBE0-D3(BJ)'s unscaled harmonic vibrations. The entropy of modes under about 100 cm⁻¹ is damped by Grimme's formula. Only one conformer counts, so entropies and free energies of floppy molecules are rough. All the methods share these terms, and the spin–orbit shift.", "charges_and_bond_orders": "Intrinsic charges and spin populations come from the DFT code's own form of intrinsic atomic orbitals, and bond orders are Wiberg–Mayer indices in similar orbitals.", "spin_orbit_coupling": "Its shift is that of self-consistent two-component PBE0, in a triple-zeta basis with spin–orbit core potentials on heavy atoms. A light degenerate radical has its first-order lowering instead, and a free F, Cl or Br atom has its hydride's shift plus that lowering (an atom's from the DFT code's built-in PBE atom)."}, "check_against_measurements": "On 25 measured binding enthalpies of neutral ligands (mostly CO on transition metals, and amines and ethers on group 13), ωB97M-V is off by a mean of 13 kJ/mol (12%), and misses the marks that were set beforehand. Its changes between like molecules are 52% off, and 23 of the 27 clear ones have the right sign. The other methods' mean errors are PBE0-D3(BJ) 14% (a miss), r²SCAN-D4 17% (a miss), ωB97M(2) 27% (a miss), CCSD(T) 9.9% on 18. CCSD(T)'s leaves out 2 cases with a free Cu atom or opposed spins, withheld by a rule made after this check showed that such values can be far off.", "check_of_the_search": "Of 139 random reactions that were searched again, with 2.5 times the effort and other random starts, 0 of 263 species and 2 of 32 saddles came out over 4 kJ/mol lower. The largest fall in a barrier was 41 kJ/mol (13%). The reaction enthalpies moved by a mean of 0.1 kJ/mol (0.04%). That leaves out 1 whose repeat hadn't ended.", "products_less_reactants": {"enthalpy_at_298_K_kJ_per_mol": {"ωB97M-V": 79.0, "PBE0-D3(BJ)": 84.6, "r²SCAN-D4": 88.6, "ωB97M(2)": 90.2, "CCSD(T)": 79.1}, "agreement": "The 5 values agree on its sign. They span 11 kJ/mol, or 14% of ωB97M-V's.", "its_parts_kJ_per_mol": {"ωB97M-V electronic energy": 84.6, "spin–orbit shift": 0.0, "PBE0-D3(BJ) zero-point energy": -5.1, "heating to 298 K": -0.6}, "PBE0-D3(BJ)_entropy_at_298_K_J_per_mol_K": 153, "ωB97M-V_Gibbs_energy_at_1_bar_kJ_per_mol": {"298 K": 33, "500 K": 0, "700 K": -33}, "D3(BJ)_dispersion's_part_of_PBE0's_value_kJ_per_mol": 11.5}, "the_broken_bond_in_PBE0-D3(BJ)": {"ligand": "NCMe", "distances_Å": {"Ru–N": 2.074}, "bond_order": 0.37, "relaxed_force_constant_N_per_m": 159, "ligand's_intrinsic_charge_e": 0.13, "ligand's_Bader_charge_e": 0.03, "electronic_energy_to_part_the_unrelaxed_fragments_kJ_per_mol": 161, "their_relaxation_afterwards_kJ_per_mol": {"the rest": -70, "the ligand": 0}}, "ceilings_on_the_rate": {"method": "A rough ceiling, as no path was searched: the equilibrium constant, times the rate at which the two products would rejoin if every collision of hard spheres 5 Å across did so, and at most kT/h. A barrier to rejoining, a change of spin or the need to line up makes the real rate lower, perhaps by powers of ten. It's the forward rate alone, in the high-pressure limit, so a small molecule at a reactor's pressure can be far slower, and a surface far faster. The rates aren't checked against measurements, and an error of 10 kJ/mol changes one 8-fold at 300 °C. The methods share their entropies, whose error can be tenfold too, and isn't in the spread.", "200 °C": {"log10_of_the_rate_per_s": {"ωB97M-V": 9.3, "PBE0-D3(BJ)": 8.7, "r²SCAN-D4": 8.3, "ωB97M(2)": 8.1, "CCSD(T)": 9.3}, "spread_across_methods_in_powers_of_ten": 1.2, "in_ωB97M-V": {"set_by": "the products' parting", "ΔH_kJ_per_mol": 77, "log10_of_the_prefactor_of_exp(−ΔH/RT)_per_s": 17.8}}, "300 °C": {"log10_of_the_rate_per_s": {"ωB97M-V": 10.9, "PBE0-D3(BJ)": 10.4, "r²SCAN-D4": 10.0, "ωB97M(2)": 9.9, "CCSD(T)": 10.9}, "spread_across_methods_in_powers_of_ten": 1.0, "in_ωB97M-V": {"set_by": "the products' parting", "ΔH_kJ_per_mol": 75, "log10_of_the_prefactor_of_exp(−ΔH/RT)_per_s": 17.7}}, "400 °C": {"log10_of_the_rate_per_s": {"ωB97M-V": 11.9, "PBE0-D3(BJ)": 11.5, "r²SCAN-D4": 11.2, "ωB97M(2)": 11.1, "CCSD(T)": 11.9}, "spread_across_methods_in_powers_of_ten": 0.9, "in_ωB97M-V": {"set_by": "the products' parting", "ΔH_kJ_per_mol": 73, "log10_of_the_prefactor_of_exp(−ΔH/RT)_per_s": 17.6}}}, "species": [{"species": "Ru(CO)4(NCMe)", "name": "(acetonitrile)tetracarbonylruthenium", "formula": "C6H3NO4Ru", "spin": "singlet", "spins_tried": ["singlet", "triplet"], "starts_relaxed": {"by the learned potential": 38, "by DFT, until clearly higher": 4}, "in_PBE0-D3(BJ)": {"bonds_to_the_centre": [{"ligand": "CO", "count": 3, "distances_Å": {"Ru–C": 1.94}, "bond_order": 0.81, "relaxed_force_constant_N_per_m": 222, "ligand's_intrinsic_charge_e": -0.2}, {"ligand": "CO", "count": 1, "distances_Å": {"Ru–C": 1.874}, "bond_order": 1.02, "relaxed_force_constant_N_per_m": 333, "ligand's_intrinsic_charge_e": -0.07}, {"ligand": "NCMe", "count": 1, "distances_Å": {"Ru–N": 2.074}, "bond_order": 0.37, "relaxed_force_constant_N_per_m": 159, "ligand's_intrinsic_charge_e": 0.13}], "angles_degrees": {"C–Ru–C": [90, 120], "C–Ru–N": [90, 180]}, "centre's_charge_e": {"intrinsic": 0.54, "Bader": 0.78}, "dipole_moment_D": 7.34, "highest_filled_level_eV": -6.16, "orbital_gap_eV": 5.01, "zero_point_energy_kJ_per_mol": 210.5, "entropy_at_298_K_J_per_mol_K": 498, "strongest_harmonic_infrared_bands_[cm⁻¹,km/mol]": [[393, 123], [616, 141], [2066, 2854], [2089, 465], [2162, 452]], "atoms_Å": "Ru 0.000 0.000 0.000; C -0.487 1.443 -1.203; O -0.771 2.308 -1.892; C -1.380 -0.978 0.951; O -2.191 -1.537 1.529; C 0.133 1.214 1.421; O 0.215 1.953 2.285; C 1.864 -0.488 0.227; O 2.963 -0.759 0.379; C -0.332 -3.021 -3.535; C -0.229 -2.086 -2.441; N -0.148 -1.344 -1.573; H 0.474 -2.847 -4.248; H -1.289 -2.895 -4.042; H -0.260 -4.042 -3.158"}}, {"species": "Ru(CO)4", "name": "tetracarbonylruthenium", "formula": "C4O4Ru", "spin": "singlet", "spins_tried": ["singlet", "triplet"], "starts_relaxed": {"by the learned potential": 22, "by DFT, until clearly higher": 2}, "in_PBE0-D3(BJ)": {"bonds_to_the_centre": [{"ligand": "CO", "count": 2, "distances_Å": {"Ru–C": 1.939}, "bond_order": 0.83, "relaxed_force_constant_N_per_m": 220, "ligand's_intrinsic_charge_e": -0.02}, {"ligand": "CO", "count": 2, "distances_Å": {"Ru–C": 1.909}, "bond_order": 0.94, "relaxed_force_constant_N_per_m": 242, "ligand's_intrinsic_charge_e": -0.09}], "angles_degrees": {"C–Ru–C": [92, 141, 168]}, "centre's_charge_e": {"intrinsic": 0.21, "Bader": 0.61}, "dipole_moment_D": 0.98, "highest_filled_level_eV": -6.85, "orbital_gap_eV": 3.72, "zero_point_energy_kJ_per_mol": 86.2, "entropy_at_298_K_J_per_mol_K": 409, "strongest_harmonic_infrared_bands_[cm⁻¹,km/mol]": [[395, 57], [592, 73], [613, 57], [2081, 1860], [2114, 2172]], "atoms_Å": "Ru 0.000 0.000 0.000; C -1.089 0.712 1.438; O -1.777 1.059 2.270; C 1.419 -0.431 1.202; O 2.346 -0.505 1.862; C -0.561 1.379 -1.195; O -0.722 2.298 -1.850; C 0.827 -1.002 -1.440; O 1.247 -1.646 -2.273"}}, {"species": "MeCN", "name": "acetonitrile", "formula": "C2H3N", "smiles": "CC#N", "spin": "singlet"}], "run_times": ["search over shapes, conformers and spins, with the learned potential OrbMol-v2, 3 runs (6 to 15 atoms): 12 to 69 s each on 4 vCPUs (AMD EPYC, Intel Xeon).", "PBE0-D3(BJ) relaxations and vibrations, in the DFT code (15 atoms): 507 s on 8 vCPUs (AMD EPYC).", "single points in four functionals, with PBE0's charges and bond orders, in the DFT code (15 atoms): 209 s on 8 vCPUs (AMD EPYC).", "PBE0-D3(BJ) relaxations and vibrations, in the DFT code, 2 runs (6 to 9 atoms): 22 to 430 s each on 4 vCPUs (AMD EPYC).", "single points in four functionals, with PBE0's charges and bond orders, in the DFT code, 3 runs (6 to 9 atoms): 14 to 379 s each on 4 vCPUs (AMD EPYC, Intel Xeon).", "PBE0-D3(BJ) relaxation along soft imaginary modes, and vibrations, in the DFT code (9 atoms): 1,158 s on 4 vCPUs (Intel Xeon).", "PBE0 single points without and with spin–orbit coupling, in the DFT code (15 atoms): 12 s on 8 vCPUs (AMD EPYC).", "CCSD(T) in a triple-zeta basis, and MP2 in a quadruple-zeta one, in the DFT code (15 atoms): 337 s on 32 vCPUs (AMD EPYC).", "PBE0 single points without and with spin–orbit coupling, in the DFT code, 2 runs (6 to 9 atoms): 4 to 28 s each on 4 vCPUs (AMD EPYC, Intel Xeon).", "CCSD(T) in a triple-zeta basis, and MP2 in a quadruple-zeta one, in the DFT code (9 atoms): 117 s on 16 vCPUs (AMD EPYC).", "CCSD(T) in a triple-zeta basis, and MP2 in a quadruple-zeta one, in the DFT code (6 atoms): 6 s on 4 vCPUs (AMD EPYC).", "PBE0-D3(BJ) single points of the two unrelaxed fragments, in the DFT code (9 atoms): 22 s on 4 vCPUs (AMD EPYC)."]}